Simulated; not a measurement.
{"series": "Silicides of one structure (CrB type) with 50% Si", "what_changes": "the metal", "about": "These values are gathered from the members' own records, and the series may have further members that aren't given here. A pair of members is compared in the methods that have both. The methods disagree on it if two put it in opposite orders, each by more than any stated margin, and it's otherwise too close to tell if one is within that margin. Signs are counted likewise. A percentage is null where the mean size is within the margin. Agreement between methods doesn't show that they're right.", "quantities": [{"quantity": "the mean ρλ at 295 K, in 1e-16 Ω m²", "methods_and_checks": ["Plane-wave PAW DFT in our DFT code, on perfect crystals, each at its functional's own 0 K lattice."], "members": [{"member": "Cu (fcc), as the reference", "r²SCAN": 6.57, "PBEsol": 6.52, "RPBE": 6.92, "r²SCAN with spin–orbit coupling": 6.58, "LAK": 6.59, "TASK": 6.57, "HSE06": 6.58, "r²SCAN in VASP": 6.57}, {"member": "CaSi (CrB type)", "r²SCAN": 31.0, "PBEsol": 24.4, "RPBE": 27.2, "r²SCAN with spin–orbit coupling": 31.0, "LAK": 35.5, "TASK": 38.6, "HSE06": 32.9}, {"member": "LuSi (CrB type)", "note": "In HSE06 the program warned of a possible lower state, with a gap or unpaired spins, though true metals can get that warning too. A search of the primitive cell found none.", "r²SCAN": 16.0, "PBEsol": 15.5, "RPBE": 16.2, "r²SCAN with spin–orbit coupling": 16.0, "LAK": 16.0, "TASK": 16.3, "HSE06": 16.0}, {"member": "ScSi (CrB type)", "note": "In HSE06 the program warned of a possible lower state, with a gap or unpaired spins, though true metals can get that warning too. A search of the primitive cell found none.", "r²SCAN": 15.0, "PBEsol": 14.5, "RPBE": 15.2, "r²SCAN with spin–orbit coupling": 14.9, "LAK": 14.9, "TASK": 15.3, "HSE06": 14.8}, {"member": "YSi (CrB type)", "note": "In HSE06 the program warned of a possible lower state, with a gap or unpaired spins, though true metals can get that warning too. A search of the primitive cell found none.", "r²SCAN": 17.8, "PBEsol": 17.0, "RPBE": 17.8, "r²SCAN with spin–orbit coupling": 17.8, "LAK": 17.9, "TASK": 18.2, "HSE06": 17.7}, {"member": "ZrSi (CrB type)", "r²SCAN": 23.3, "PBEsol": 22.7, "RPBE": 23.8, "r²SCAN with spin–orbit coupling": 23.7, "LAK": 23.4, "TASK": 23.6, "HSE06": 23.9}], "agreement": {"margin": 0.05, "PBEsol against r²SCAN": {"on_each_member's_sign": {"agree": 6, "disagree": 0}, "on_each_pair's_order": {"agree": 15, "disagree": 0}, "mean_difference": -1.51, "mean_absolute_difference_as_percent_of_the_mean_size": 8.3, "mean_absolute_difference_in_changes_between_members_as_percent_of_their_mean_size": 22.7}, "RPBE against r²SCAN": {"on_each_member's_sign": {"agree": 6, "disagree": 0}, "on_each_pair's_order": {"agree": 15, "disagree": 0}, "mean_difference": -0.425, "mean_absolute_difference_as_percent_of_the_mean_size": 4.6, "mean_absolute_difference_in_changes_between_members_as_percent_of_their_mean_size": 15.1}, "r²SCAN with spin–orbit coupling against r²SCAN": {"on_each_member's_sign": {"agree": 6, "disagree": 0}, "on_each_pair's_order": {"agree": 15, "disagree": 0}, "mean_difference": 0.0517, "mean_absolute_difference_as_percent_of_the_mean_size": 0.5, "mean_absolute_difference_in_changes_between_members_as_percent_of_their_mean_size": 1.7}, "LAK against r²SCAN": {"on_each_member's_sign": {"agree": 6, "disagree": 0}, "on_each_pair's_order": {"agree": 15, "disagree": 0}, "mean_difference": 0.77, "mean_absolute_difference_as_percent_of_the_mean_size": 4.4, "mean_absolute_difference_in_changes_between_members_as_percent_of_their_mean_size": 15.7}, "TASK against r²SCAN": {"on_each_member's_sign": {"agree": 6, "disagree": 0}, "on_each_pair's_order": {"agree": 15, "disagree": 0}, "mean_difference": 1.48, "mean_absolute_difference_as_percent_of_the_mean_size": 8.1, "mean_absolute_difference_in_changes_between_members_as_percent_of_their_mean_size": 25.7}, "HSE06 against r²SCAN": {"on_each_member's_sign": {"agree": 6, "disagree": 0}, "on_each_pair's_order": {"agree": 15, "disagree": 0}, "mean_difference": 0.368, "mean_absolute_difference_as_percent_of_the_mean_size": 2.6, "mean_absolute_difference_in_changes_between_members_as_percent_of_their_mean_size": 8.5}}}, {"quantity": "the bulk's mean phonon-limited resistivity at 295 K, in µΩ cm", "methods_and_checks": [{"for": ["Cu (fcc), as the reference"], "about": "Plane-wave PAW DFT in our DFT code, on perfect crystals, each at its functional's own 0 K lattice. The linearised Boltzmann equation was solved with harmonic phonons and their couplings from density-functional perturbation theory. It leaves out thermal expansion, anharmonicity, defects, and scattering by other electrons or by spins. A mean resistivity is that of the mean conductivity. A mean free path is the Fermi surface's ρλ over the resistivity, unless it's weighted by the current. This method passed its lab check on elemental metals. At room temperature the main method differed from the measured phonon-limited resistivities of 7 nonmagnetic cubic metals by 8% on average (6 too low), and gave no value for one hexagonal one. In the one magnet, whose scattering by spins it leaves out, it was 55% too low. It differed from less certain values for Ru by 13% on average (all too low)."}, {"for": ["CaSi (CrB type)", "LuSi (CrB type)", "ScSi (CrB type)", "YSi (CrB type)", "ZrSi (CrB type)"], "about": "Plane-wave PAW DFT in our DFT code, on perfect crystals, each at its functional's own 0 K lattice. The linearised Boltzmann equation was solved with harmonic phonons and their couplings from density-functional perturbation theory. It leaves out thermal expansion, anharmonicity, defects, and scattering by other electrons or by spins. A mean resistivity is that of the mean conductivity. A mean free path is the Fermi surface's ρλ over the resistivity, unless it's weighted by the current. This method missed its lab check. At room temperature the main method differed from the measured phonon-limited resistivities of 10 compounds by a factor of 1.6 on average (7 too low). Studies of one compound can differ by 70%. It differed from 16 less certain values, most of which include defects' resistance, by a factor of 1.9 on average (15 too low)."}], "members": [{"member": "Cu (fcc), as the reference", "r²SCAN": 1.66, "PBEsol": 1.62, "RPBE": 1.87}, {"member": "CaSi (CrB type)", "r²SCAN": 36.2, "PBEsol": 31.3, "RPBE": 36.0}, {"member": "LuSi (CrB type)", "r²SCAN": 18.7, "PBEsol": 18.3, "RPBE": 20.1, "r²SCAN with spin–orbit coupling": 19.0}, {"member": "ScSi (CrB type)", "r²SCAN": 17.7, "PBEsol": 17.0, "RPBE": 18.9}, {"member": "YSi (CrB type)", "r²SCAN": 23.8, "PBEsol": 22.6, "RPBE": 24.7, "r²SCAN with spin–orbit coupling": 23.8}, {"member": "ZrSi (CrB type)", "r²SCAN": 12.9, "PBEsol": 11.7, "RPBE": 13.6, "r²SCAN with spin–orbit coupling": 13.3}], "agreement": {"margin": 0.05, "PBEsol against r²SCAN": {"on_each_member's_sign": {"agree": 6, "disagree": 0}, "on_each_pair's_order": {"agree": 15, "disagree": 0}, "mean_difference": -1.41, "mean_absolute_difference_as_percent_of_the_mean_size": 7.6, "mean_absolute_difference_in_changes_between_members_as_percent_of_their_mean_size": 13.2}, "RPBE against r²SCAN": {"on_each_member's_sign": {"agree": 6, "disagree": 0}, "on_each_pair's_order": {"agree": 15, "disagree": 0}, "mean_difference": 0.702, "mean_absolute_difference_as_percent_of_the_mean_size": 4.2, "mean_absolute_difference_in_changes_between_members_as_percent_of_their_mean_size": 5.4}, "r²SCAN with spin–orbit coupling against r²SCAN": {"on_each_member's_sign": {"agree": 3, "disagree": 0}, "on_each_pair's_order": {"agree": 3, "disagree": 0}, "mean_difference": 0.233, "mean_absolute_difference_as_percent_of_the_mean_size": 1.3, "mean_absolute_difference_in_changes_between_members_as_percent_of_their_mean_size": 3.7}}}, {"quantity": "the mean resistivity of a 10 nm square line with diffuse walls at 295 K, in µΩ cm", "methods_and_checks": ["Plane-wave PAW DFT in our DFT code, on perfect crystals, each at its functional's own 0 K lattice. Each film or square line is a flawless single crystal at 295 K, with the bulk's bands, and with walls that are assumed to scatter every electron diffusely. Grain boundaries, liners, surface states and confinement are left out, so the narrowest widths only show that model's limit. It's solved in the relaxation-time approximation, in which each state takes the transport time of the nearest patch of the Fermi surface in the bulk's full Boltzmann solution for scattering by phonons. A mean is over 192 evenly spread orientations, as for long grains in series. This model passed its lab check on elemental metals' films. With diffuse faces the main method differed from 16 measured rises in resistivity of thin single-crystal films, of 6 elemental metals and nearly all from one laboratory, by 39% on average (12 too low), where our limit for passing is 50%, and gave about half of the one magnet's. It differed from 12 less certain values by a factor of 1.5 on average. An earlier study of this model missed a stricter limit on more films. Lines are unchecked. No compound has a firm check."], "members": [{"member": "Cu (fcc), as the reference", "r²SCAN": 8.12, "PBEsol": 8.03, "RPBE": 8.68}, {"member": "CaSi (CrB type)", "r²SCAN": 81.2, "PBEsol": 66.4, "RPBE": 75.3}, {"member": "LuSi (CrB type)", "r²SCAN": 62.5, "PBEsol": 59.3, "RPBE": 63.9, "r²SCAN with spin–orbit coupling": 62.5}, {"member": "ScSi (CrB type)", "r²SCAN": 58.1, "PBEsol": 54.7, "RPBE": 60.2}, {"member": "YSi (CrB type)", "r²SCAN": 78.5, "PBEsol": 72.5, "RPBE": 78.7, "r²SCAN with spin–orbit coupling": 78.4}, {"member": "ZrSi (CrB type)", "r²SCAN": 36.9, "PBEsol": 35.0, "RPBE": 38.1, "r²SCAN with spin–orbit coupling": 37.7}], "agreement": {"margin": 0.2, "PBEsol against r²SCAN": {"on_each_member's_sign": {"agree": 6, "disagree": 0}, "on_each_pair's_order": {"agree": 14, "disagree": 1}, "mean_difference": -4.9, "mean_absolute_difference_as_percent_of_the_mean_size": 9.0, "mean_absolute_difference_in_changes_between_members_as_percent_of_their_mean_size": 17.4}, "RPBE against r²SCAN": {"on_each_member's_sign": {"agree": 6, "disagree": 0}, "on_each_pair's_order": {"agree": 14, "disagree": 1}, "mean_difference": -0.0733, "mean_absolute_difference_as_percent_of_the_mean_size": 3.5, "mean_absolute_difference_in_changes_between_members_as_percent_of_their_mean_size": 8.9}, "r²SCAN with spin–orbit coupling against r²SCAN": {"on_each_member's_sign": {"agree": 3, "disagree": 0}, "on_each_pair's_order": {"agree": 3, "disagree": 0}, "mean_difference": 0.233, "mean_absolute_difference_as_percent_of_the_mean_size": 0.5, "mean_absolute_difference_in_changes_between_members_as_percent_of_their_mean_size": 2.2}}}]}